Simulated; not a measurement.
{"formula": "SrAgP", "space_group": "P6_3/mmc", "property": "orbital make-up of the electronic states", "method": {"name": "r²SCAN, with Löwdin's projections of the states", "program": "our DFT code", "known_error": "In our tests on 61 crystals, our DFT code and VASP agreed within 0.05 eV on a centre and 1 point on a share nine times in ten, but another choice of orbitals often changes a share by 10 to 60% of itself, and typically moves a centre by 0.1 eV, or by 0.3 for an early metal's d and 0.7 for a metal's p."}, "notes": ["Our DFT code projects the states on free atoms' orbitals, made orthogonal by Löwdin's method, and our own script averages over energy, so counts and shares are approximate.", "A shell's centre is the mean energy of the middle 80% of its filled states, over all its element's atoms, and its marks are the means around their 10% and 90% points. Its count includes its share of the bonds, so a formally empty shell has one too.", "Energies are from the valence-band top, and states are counted down to −12 eV, or −17 for P 3p. A shell may have gaps between its marks, so its centre is a mean and needn't be a level. Weight in a distant band can pull a mark far out, and the centre too.", "The shares of the highest filled and the lowest empty state are means over any states that are degenerate with them. Those within 0.3 eV can differ, since a flatter band nearby can outweigh that state.", "The rest of the states lies in shells that aren't named, such as most elements' outer s, or in no orbital, as between the atoms. At the lowest empty state it is so large that the named shells are a poor description. Most metals' empty p shells aren't projected on, so their neighbours' counts and shares take in part of that weight.", "The empty d shell of Sr is projected on for the shares, and not for the counts.", "The d shell of Sr is wide enough to take in part of the neighbours' states, so its weight in the filled states can be too high."], "structure": {"cell": {"a": 4.407, "c": 8.318}, "sites": [["Sr", "2a", 0, 0, 0], ["Ag", "2c", "1/3", "2/3", 0.25], ["P", "2d", "1/3", "2/3", 0.75]], "relaxed_in": "r²SCAN", "starting_structure": "a measured one from the Crystallography Open Database"}, "values": {"filled_shells": {"Ag 4d": {"electrons_per_atom": 9.8, "centre_eV": -5.57, "lower_mark_eV": -6.2, "upper_mark_eV": -4.3}, "P 3p": {"electrons_per_atom": 4.7, "centre_eV": -2.87, "lower_mark_eV": -5.9, "upper_mark_eV": -1.5}}, "shares_within_0.3_eV_of_the_valence_band_top_percent": {"P 3p": 71, "Ag 4d": 17, "Sr 4d": 7, "the rest": 6}, "shares_within_0.3_eV_of_the_conduction_band_bottom_percent": {"Sr 4d": 70, "P 3p": 7, "Ag 4d": 2, "the rest": 21}, "shares_of_the_highest_filled_state_percent": {"P 3p": 77, "Ag 4d": 17, "the rest": 5}, "shares_of_the_lowest_empty_state_percent": {"Sr 4d": 3, "Ag 4d": 2, "the rest": 95}}, "ground_state": {"method": "r²SCAN", "program": "our DFT code", "energy_above_hull_meV_per_atom": 0, "magnetic_order": "none"}, "notes_on_the_results": {"notes": ["The remaining notes are on the crystal's structure and ground state.", "At its size, the gap in r²SCAN is typically 20 to 40% too narrow, by our tests, and can be under half the real one."]}, "run_times": {"this_property": ["Our DFT code, r²SCAN single point with density of states, 2 runs (6 atoms, 256 k-points, 1,575-point k-mesh for the density of states): 8 s each on 4 vCPUs (AMD EPYC).", "Of these, the runs added for the analysis of the shells used 32 vCPU-seconds.", "Of these, the runs added for the analysis of the band edges used 32 vCPU-seconds."]}}